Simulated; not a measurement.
{"formula": "C12H15N5O3", "space_group": "P-1", "property": "electric field gradients and quadrupole couplings", "method": {"name": "r²SCAN+rVV10", "program": "dft", "known_error": "In our tests on 74 crystals, 83 quadrupole couplings of various elements lay typically 10% from the measured ones, and within 25% four times in five, though small ones can be far off."}, "notes": ["The gradients are for atoms at rest. Vzz is the tensor's principal value of largest size. A coupling is the size of eQVzz/h, for the isotope's tabulated quadrupole moment Q (Stone, IAEA, INDC(NDS)-0833, 2021). A site's number counts its element's sites in the structure's order.", "Our tests had no ²H, and no ¹⁴N in a molecule. Where water or a CH₃, NH₃ or NH₄ group turns, a measured coupling is an average, and can be far smaller.", "The remaining notes are on the crystal's structure and ground state.", "In a crystal of molecules, the gap in r²SCAN+rVV10 was typically 35 to 45% narrower than by G₀W₀ in our tests."], "caution": "Some of these results are doubtful; see the notes after them.", "structure": {"cell": {"a": 7.874, "b": 9.302, "c": 9.558, "alpha": 69.62, "beta": 70.52, "gamma": 81.28}, "sites": [["C", "2i", 0.0107, 0.2993, 0.4034], ["C", "2i", 0.0628, 0.6751, 0.0379], ["C", "2i", 0.1748, 0.8648, 0.1088], ["C", "2i", 0.1864, 0.9066, 0.8358], ["C", "2i", 0.2575, 0.0106, 0.0547], ["C", "2i", 0.2975, 0.0685, 0.1621], ["C", "2i", 0.3051, 0.0961, 0.8947], ["C", "2i", 0.2956, 0.5889, 0.5059], ["C", "2i", 0.3299, 0.1275, 0.6222], ["C", "2i", 0.3813, 0.2162, 0.0875], ["C", "2i", 0.4207, 0.2878, 0.9268], ["C", "2i", 0.4295, 0.2823, 0.1806], ["H", "2i", -0.0039, 0.6408, 0.1631], ["H", "2i", 0.0353, 0.3813, 0.2858], ["H", "2i", -0.0329, 0.6882, 0.974], ["H", "2i", 0.0538, 0.3436, 0.4768], ["H", "2i", 0.0821, 0.1907, 0.3978], ["H", "2i", 0.1679, 0.5893, 0.0093], ["H", "2i", 0.2055, 0.8148, 0.419], ["H", "2i", 0.2216, 0.7688, 0.598], ["H", "2i", 0.2473, 0.5435, 0.436], ["H", "2i", 0.2779, 0.0735, 0.5618], ["H", "2i", 0.2793, 0.2458, 0.6029], ["H", "2i", 0.2873, 0.5042, 0.6204], ["H", "2i", 0.4337, 0.6226, 0.4427], ["H", "2i", 0.4766, 0.124, 0.5806], ["H", "2i", 0.4855, 0.3974, 0.8725], ["O", "2i", 0.1312, 0.7778, 0.2442], ["O", "2i", 0.1497, 0.8614, 0.7437], ["O", "2i", 0.2675, 0.0016, 0.3058], ["N", "2i", 0.1428, 0.8223, 0.9927], ["N", "2i", 0.1843, 0.7269, 0.5266], ["N", "2i", 0.2704, 0.0418, 0.7898], ["N", "2i", 0.3844, 0.2313, 0.8303], ["N", "2i", 0.4699, 0.336, 0.2574]], "relaxed_in": "r²SCAN+rVV10", "starting_structure": "a measured one from the Crystallography Open Database"}, "values": {"sites": {"C1": {"Vzz_1e21_V_per_m2": 3.64, "asymmetry": 0.16}, "C2": {"Vzz_1e21_V_per_m2": 3.67, "asymmetry": 0.22}, "C3": {"Vzz_1e21_V_per_m2": -2.91, "asymmetry": 1.0}, "C4": {"Vzz_1e21_V_per_m2": 2.04, "asymmetry": 0.7}, "C5": {"Vzz_1e21_V_per_m2": -0.36, "asymmetry": 0.63}, "C6": {"Vzz_1e21_V_per_m2": 3.46, "asymmetry": 0.24}, "C7": {"Vzz_1e21_V_per_m2": -2.44, "asymmetry": 0.82}, "C8": {"Vzz_1e21_V_per_m2": 3.64, "asymmetry": 0.1}, "C9": {"Vzz_1e21_V_per_m2": 4.1, "asymmetry": 0.2}, "C10": {"Vzz_1e21_V_per_m2": 1.53, "asymmetry": 0.76}, "C11": {"Vzz_1e21_V_per_m2": 3.62, "asymmetry": 0.49}, "C12": {"Vzz_1e21_V_per_m2": -3.76, "asymmetry": 0.04}, "H1": {"Vzz_1e21_V_per_m2": 2.81, "asymmetry": 0.08, "isotope": "2H", "quadrupole_coupling_size_MHz": 0.194, "highest_NQR_line_MHz": 0.149}, "H2": {"Vzz_1e21_V_per_m2": 2.82, "asymmetry": 0.08, "isotope": "2H", "quadrupole_coupling_size_MHz": 0.195, "highest_NQR_line_MHz": 0.15}, "H3": {"Vzz_1e21_V_per_m2": 2.79, "asymmetry": 0.08, "isotope": "2H", "quadrupole_coupling_size_MHz": 0.193, "highest_NQR_line_MHz": 0.148}, "H4": {"Vzz_1e21_V_per_m2": 2.82, "asymmetry": 0.07, "isotope": "2H", "quadrupole_coupling_size_MHz": 0.195, "highest_NQR_line_MHz": 0.15}, "H5": {"Vzz_1e21_V_per_m2": 2.64, "asymmetry": 0.08, "isotope": "2H", "quadrupole_coupling_size_MHz": 0.182, "highest_NQR_line_MHz": 0.14}, "H6": {"Vzz_1e21_V_per_m2": 2.72, "asymmetry": 0.08, "isotope": "2H", "quadrupole_coupling_size_MHz": 0.188, "highest_NQR_line_MHz": 0.145}, "H7": {"Vzz_1e21_V_per_m2": 2.23, "asymmetry": 0.11, "isotope": "2H", "quadrupole_coupling_size_MHz": 0.154, "highest_NQR_line_MHz": 0.12}, "H8": {"Vzz_1e21_V_per_m2": 2.82, "asymmetry": 0.02, "isotope": "2H", "quadrupole_coupling_size_MHz": 0.195, "highest_NQR_line_MHz": 0.147}, "H9": {"Vzz_1e21_V_per_m2": 2.77, "asymmetry": 0.07, "isotope": "2H", "quadrupole_coupling_size_MHz": 0.192, "highest_NQR_line_MHz": 0.147}, "H10": {"Vzz_1e21_V_per_m2": 2.76, "asymmetry": 0.06, "isotope": "2H", "quadrupole_coupling_size_MHz": 0.191, "highest_NQR_line_MHz": 0.146}, "H11": {"Vzz_1e21_V_per_m2": 2.86, "asymmetry": 0.07, "isotope": "2H", "quadrupole_coupling_size_MHz": 0.198, "highest_NQR_line_MHz": 0.152}, "H12": {"Vzz_1e21_V_per_m2": 2.71, "asymmetry": 0.08, "isotope": "2H", "quadrupole_coupling_size_MHz": 0.187, "highest_NQR_line_MHz": 0.144}, "H13": {"Vzz_1e21_V_per_m2": 2.73, "asymmetry": 0.09, "isotope": "2H", "quadrupole_coupling_size_MHz": 0.188, "highest_NQR_line_MHz": 0.146}, "H14": {"Vzz_1e21_V_per_m2": 2.78, "asymmetry": 0.06, "isotope": "2H", "quadrupole_coupling_size_MHz": 0.192, "highest_NQR_line_MHz": 0.147}, "H15": {"Vzz_1e21_V_per_m2": 2.67, "asymmetry": 0.07, "isotope": "2H", "quadrupole_coupling_size_MHz": 0.185, "highest_NQR_line_MHz": 0.142}, "O1": {"Vzz_1e21_V_per_m2": -15.2, "asymmetry": 0.24, "isotope": "17O", "quadrupole_coupling_size_MHz": 9.41, "highest_NQR_line_MHz": 2.79}, "O2": {"Vzz_1e21_V_per_m2": -14.0, "asymmetry": 0.52, "isotope": "17O", "quadrupole_coupling_size_MHz": 8.69, "highest_NQR_line_MHz": 2.49}, "O3": {"Vzz_1e21_V_per_m2": -14.7, "asymmetry": 0.46, "isotope": "17O", "quadrupole_coupling_size_MHz": 9.07, "highest_NQR_line_MHz": 2.62}, "N1": {"Vzz_1e21_V_per_m2": -7.44, "asymmetry": 0.1, "Vzz_axis": "at 89° to its shortest bond (to C)", "isotope": "14N", "quadrupole_coupling_size_MHz": 3.68, "highest_NQR_line_MHz": 2.85}, "N2": {"Vzz_1e21_V_per_m2": -3.13, "asymmetry": 0.9, "Vzz_axis": "at 51° to the line to its nearest atom, an H", "isotope": "14N", "quadrupole_coupling_size_MHz": 1.55, "highest_NQR_line_MHz": 1.51}, "N3": {"Vzz_1e21_V_per_m2": -7.45, "asymmetry": 0.06, "Vzz_axis": "at 89° to its shortest bond (to C)", "isotope": "14N", "quadrupole_coupling_size_MHz": 3.68, "highest_NQR_line_MHz": 2.82}, "N4": {"Vzz_1e21_V_per_m2": -7.75, "asymmetry": 0.28, "Vzz_axis": "at 56° to its shortest bond (to C)", "isotope": "14N", "quadrupole_coupling_size_MHz": 3.83, "highest_NQR_line_MHz": 3.14}, "N5": {"Vzz_1e21_V_per_m2": -7.53, "asymmetry": 0.31, "Vzz_axis": "towards a neighbouring C", "isotope": "14N", "quadrupole_coupling_size_MHz": 3.72, "highest_NQR_line_MHz": 3.08}}}, "ground_state": {"method": "r²SCAN+rVV10", "program": "dft", "energy_above_hull_meV_per_atom": 178, "magnetic_order": "none"}, "notes_on_the_results": {"notes": ["By Löwdin's projections, N3's p orbital along the axis of Vzz holds 1.54 electrons, and the two across it 1.19 each on average; N4's p orbital along the axis of Vzz holds 1.58 electrons, and the two across it 1.19 each on average; N5's p orbital along the axis of Vzz holds 1.49 electrons, and the two across it 1.13 each on average. These counts move charge from anions to cations, so they compare only between sites with like neighbours, and to about 0.03 electron. In our tests such counts followed large changes of a gradient, but not always those of about 10%.", "Where the asymmetry is near 1, Vzz's sign and axis say little."]}, "run_times": {"this_property": ["r²SCAN+rVV10 single point with electric field gradients (70 atoms, 72 k-points): 32 s on 16 vCPUs (Intel Xeon).", "r²SCAN+rVV10 single point (70 atoms, 72 k-points): 63 s on 16 vCPUs (Intel Xeon).", "Together these used 25 vCPU-minutes."]}}